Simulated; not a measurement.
{"formula": "LuB2C", "space_group": "Pbam", "property": "Seebeck coefficient against doping and temperature", "of": {"carriers": "holes"}, "method": {"name": "Boltzmann equation at a constant relaxation time, on HSE06's bands with spin–orbit coupling, as our own script fitted them to its levels and r²SCAN's", "program": "The DFT code and BoltzTraP2 26.3.1", "known_error": "In our tests on five undoped semimetals at 300 K, it had the wrong sign in two, and missed the measured coefficients by 8 to 79 μV/K, while it gave another, Fe₂VAl, a false gap of about 1 eV. In later tests with the DFT code on ScAs and WSi₂, whose bands overlap by over 1 eV, it had the right signs, and missed their small coefficients by up to 7 μV/K. Our only test on a doped crystal whose bands overlap by over 0.1 eV in r²SCAN was Cu₃SbSe₄, which is really a semiconductor, and there it missed measured coefficients by up to 370 μV/K."}, "notes": ["Each mass is that of one parabolic band with as many holes and the same conductivity or Seebeck coefficient. Those are of the holes alone, and count the undoped crystal's own among them.", "The values without an axis are for grains of all orientations side by side.", "While one sign of carrier conducts, the coefficient depends on how the relaxation time changes with energy, and not on its length. The second set of values has scattering in proportion to the density of states, which in doped crystals missed measurements by more, nearly always falling short, and sometimes had the wrong sign. Among undoped semimetals it had the measured sign in CoSi, NbP, NbAs, TaAs and ScAs, but on r²SCAN's bands not in Fe₂VAl.", "Doping only moves the Fermi level in the static crystal's bands, which is crude at 10²¹ per cm³. Phonon drag and polarons are left out, and whether the crystal can be so doped or so heated isn't calculated."], "caution": "Some of these results are doubtful; see the notes after them.", "values": {"seebeck_coefficient_microvolt_per_K": null}, "structure": {"cell": {"a": 6.664, "b": 6.769, "c": 3.576}, "sites": [["Lu", "4g", 0.1889, 0.193, 0], ["B", "4h", 0.0963, 0.9071, 0.5], ["B", "4h", 0.1531, 0.4674, 0.5], ["C", "4h", 0.041, 0.6782, 0.5]], "relaxed_in": "r²SCAN", "starting_structure": "a calculated one from the Materials Project"}, "ground_state": {"method": "r²SCAN", "program": "dft", "energy_above_hull_meV_per_atom": 0, "magnetic_order": "none"}, "notes_on_the_results": {"notes": ["The interpolation misses further points by about 25 meV, which is more than our check allows. So the figures are only a guide, and aren't counted as this crystal's values.", "The bands are r²SCAN's, corrected by a fit to HSE06's own levels at 54 k-points. Near the edges the fit misses a point that is left out of it by about 5 meV, on average.", "The bands have an overlap of 1.81 eV, against an overlap of 1.54 eV in r²SCAN with spin–orbit coupling. A narrow gap or an overlap can change much with the method, and these results with it. HSE06 was made self-consistent on a thin k-mesh, which can widen a narrow gap by about 0.05 eV.", "Within 0.3 eV of their top, the valence bands have maxima at a point near k = (0.47, 0.38, 0) (4 valleys), at a point near k = (0.37, 0, 0) (2 valleys, 0.12 eV lower) and at a point near k = (0.37, 0.13, 0.15) (4 valleys, 0.20 eV lower). Here k is in the reciprocal axes of the conventional cell. Valleys with a barrier of under 15 meV between them count as one.", "BoltzTraP2 interpolated the bands from 811 k-points that symmetry leaves distinct, and misses further points in and around the overlap by about 25 meV.", "If the real crystal has a gap, even HSE06 may leave it too narrow or closed, since the structure was relaxed without one, which can move the bonds that set it.", "The undoped crystal's own electrons and holes change the coefficient by 10 μV/K or more up to 10²¹ per cm³ at 300 K, up to 10²¹ at 600 K and up to 10²¹ at 900 K, and the second set's often at heavier doping and lower temperature too. Those values hang on the overlap, and on giving electrons and holes the same relaxation time.", "The undoped values hang on the overlap, and the coefficient above all on the assumption that electrons and holes have the same relaxation time.", "The highest power factor is sought among the dopings of 10¹⁷ to 10²¹ per cm³ that give the coefficient the carriers' own sign, and leave the Fermi level within 0.5 eV of the overlap. At 300, 600 and 900 K it is still rising at one of those limits. At 300, 600 and 900 K its coefficient is under 100 μV/K in size, so the carriers' own conduction of heat would leave a poor thermoelectric."]}, "run_times": {"this_property": ["r²SCAN+SOC single point with band energies, 14 runs (16 atoms, 350 k-points): from 17 s (bands at 3 k-points) to 1.8 min (bands at 91 k-points) on 16 vCPUs, summing to 8.9 min.", "Gaussian-process model of a hybrid's correction to the bands, 4 runs: 2 s each on 4 vCPUs (AMD EPYC), summing to 8 s.", "HSE06+SOC single point with band energies, 4 runs (16 atoms, 45 k-points, light settings): from 76 s to 4.5 min (both of those: bands at 9 k-points) on 16 vCPUs, summing to 11 min.", "BoltzTraP2, band interpolation and Boltzmann transport (16 atoms, 10 bands, 811 irreducible k-points): 36 s on 4 vCPUs (AMD EPYC).", "BoltzTraP2, band interpolation and search for valleys (16 atoms, 10 bands, 811 irreducible k-points): 29 s on 4 vCPUs (AMD EPYC).", "Together these used 5.3 vCPU-hours."]}}